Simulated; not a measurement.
{"formula": "AgNp2I8", "space_group": "C2/m", "property": "orbital make-up of the electronic states", "method": {"name": "r²SCAN+rVV10, with Löwdin's projections of the states", "program": "our DFT code", "known_error": "In our tests on 61 crystals, our DFT code and VASP agreed within 0.05 eV on a centre and 1 point on a share nine times in ten, but another choice of orbitals often changes a share by 10 to 60% of itself, and typically moves a centre by 0.1 eV, or by 0.3 for an early metal's d and 0.7 for a metal's p."}, "notes": ["Our DFT code projects the states on free atoms' orbitals, made orthogonal by Löwdin's method, and our own script averages over energy, so counts and shares are approximate.", "A shell's centre is the mean energy of the middle 80% of its filled states, over all its element's atoms, and its marks are the means around their 10% and 90% points. Its count includes its share of the bonds, so a formally empty shell has one too.", "Energies are from the Fermi level, and states are counted down to −12 eV, or −17 for Np 6d and I 5p. A shell may have gaps between its marks, so its centre is a mean and needn't be a level. Weight in a distant band can pull a mark far out, and the centre too.", "In reality the 5f states of Np are much changed by spin–orbit coupling and by correlation, which are left out, so their figures are only a rough guide.", "Densities of states are of both spins, and are converged to about 5%, except beside narrow peaks and in dips. Those at the Fermi level are averaged over about 0.1 eV, so beside a steep edge they take in its tail.", "The rest of the states lies in shells that aren't named, such as most elements' outer s, or in no orbital, as between the atoms. Most metals' empty p shells aren't projected on, so their neighbours' counts and shares take in part of that weight.", "The d shell of Np is wide enough to take in part of the neighbours' states, so its weight in the filled states and at the Fermi level can be too high.", "These states are calculated without spin–orbit coupling, which would split I 5p.", "The remaining notes are on the crystal's structure and ground state.", "A partly filled 5f shell has several states in r²SCAN, and a calculation can end in one that is up to 0.1 eV per atom above the lowest, with another gap and another ranking of the magnetic orders.", "The ground state's moments on neptunium are the spins alone, without the orbital moments that spin–orbit coupling brings. The real moments on neptunium, and their order, may be quite different, or they may vanish.", "Without a U, r²SCAN+rVV10 can turn an insulating oxide or halide with moments into a metal.", "r²SCAN+rVV10 can give a metal moments that are too large, or that the real one lacks, and can choose the wrong order."], "caution": "The crystal's structure or ground state is in some doubt; see the notes after the results.", "structure": {"cell": {"a": 23.254, "b": 4.256, "c": 8.321, "beta": 85.96}, "sites": [["Ag", "2a", 0, 0, 0], ["Np", "4i", 0.3402, 0, 0.3126], ["I", "4i", 0.1037, 0, 0.4719], ["I", "4i", 0.1387, 0, 0.9741], ["I", "4i", 0.2652, 0, 0.6832], ["I", "4i", 0.4863, 0, 0.2288]], "relaxed_in": "r²SCAN+rVV10", "starting_structure": "a calculated one from the Alexandria database"}, "values": {"filled_shells": {"Ag 4d": {"electrons_per_atom": 9.8, "centre_eV": -3.6, "lower_mark_eV": -4.5, "upper_mark_eV": -2.0}, "Np 6d": {"electrons_per_atom": 2.0, "centre_eV": null, "lower_mark_eV": null, "upper_mark_eV": -1.3}, "Np 5f": {"electrons_per_atom": 4.2, "centre_eV": -0.5, "lower_mark_eV": -1.6, "upper_mark_eV": -0.2}, "I 5p": {"electrons_per_atom": 5.2, "centre_eV": -2.3, "lower_mark_eV": -3.9, "upper_mark_eV": -0.8}}, "states_at_the_fermi_level_per_eV_per_atom": 0.33, "mean_states_per_eV_per_atom_in_ranges_from_the_fermi_level": {"−1.5 to 0 eV": 1.16, "−0.3 to 0 eV": 0.92, "0 to 0.3 eV": 0.31, "0 to 1.5 eV": 0.063}, "shares_at_the_fermi_level_percent": {"Np 5f": 49, "I 5p": 43, "Ag 4d": 5, "Np 6d": 1, "the rest": 1}, "states_at_the_fermi_level_per_eV_per_atom_of_its_element": {"Ag 4d": 0.18, "Np 6d": 0.027, "Np 5f": 0.9, "I 5p": 0.2}}, "ground_state": {"method": "r²SCAN+rVV10", "program": "our DFT code", "energy_above_hull_meV_per_atom": 0, "magnetic_order": "ferromagnetic", "kind_of_order_is_decided_in_this_method": false}, "notes_on_the_results": {"notes": ["Part of Np 6d lies far down, among the s bands, which pull its lower mark down to −12.3 eV, and can pull its centre too, which comes out at −3.67 eV, so neither is given as a value.", "Within 1.5 eV of the Fermi level the density of states, per eV and atom and averaged over about 0.1 eV, is highest (2.26) at −0.40 eV. It stays above half of that from −0.62 to −0.18 eV. Unaveraged, it is under 0.002, as in a gap or a very light band, from about +0.39 to +1.54 eV.", "The remaining notes are on the crystal's structure and ground state.", "The crystal's relaxation moved far from the starting structure.", "The magnetic order is undecided, since the lowest states are too close to rank with confidence.", "The ground state's Fermi level lies about 0.3 eV below a gap of about 1.2 eV, with 1 hole between them for every 11 atoms. r²SCAN puts the filled 5f levels of neptunium too high and the empty ones too low, which can close a gap, and then makes its magnetic order unreliable.", "Spin–orbit coupling takes the ground state's density of states at the Fermi level from 0.33 to 0.47 per eV per atom."]}, "run_times": {"this_property": ["Our DFT code, r²SCAN+rVV10 single point with density of states (11 atoms, 405 k-points, 2,048-point k-mesh for the density of states, spin-polarised): 8.6 min on 16 vCPUs (Intel Xeon)."]}}